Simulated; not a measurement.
{"film": "amorphous In–Ga–Zn oxide (In:Ga:Zn = 10:1:1)", "defect": "one added H", "method": "Plane-wave PAW DFT in VASP 6.6.1, with the potentials In_d, Ga_d_GW, Zn, O and H, at 450 eV, in a periodic amorphous cell of about 72 metal atoms, made self-consistent at the one k-point (¼, ¼, ¼). Each run begins with a rough one in PBEsol, which in a charged cell gives a BRMIX warning, as it starts from neutral atoms. Every run is a single point at a structure that r²SCAN relaxed in our DFT code, in a cell that a learned potential had quenched. A defect's structure is a minimum from a search about one site. It needn't be the lowest there, nor its charge the stable one. The cell has one defect for about 100 O, and a uniform background cancels any charge. Its O are matched to the perfect film's by the least movement, which also names any vacant site, and a distance from the defect is from the nearest of that site and its H. r²SCAN and LAK are meta-GGAs, and HSE06 is a screened hybrid. A quadrupole coupling, as NMR sees it, is C_Q = eQV_zz/h, where V_zz is the largest principal value in size of the electric field gradient at the nucleus, with the atoms at rest and no spin. η is that tensor's asymmetry, from 0 to 1, and near 1 the sign of C_Q means little. Q is 2.85783 for ²H, −25.58 for ¹⁷O, 772 for ¹¹⁵In, 107 for ⁷¹Ga and 122 for ⁶⁷Zn, in mb (Pyykkö, Mol. Phys. 116, 1328, 2018), the last good to 8%. The cores are frozen, so their polarisation is left out. The atoms described are any H, any hydroxyl's O, the nearest metal to any H on metal and, where electrons are trapped, the nearby metal or pair of metals whose spheres gain most s electrons in r²SCAN. Beside an H, those must also match the metals that hold the electrons in our DFT code. If that leaves no O or no metal, the most changed one is added, which is that within 4 Å whose 1s level the defect moves most, up or down. In, Ga and Zn count as bonded to O within 2.65, 2.35 and 2.5 Å, and to H within 2.45, 2.2 and 2.25, and H to O within 1.3.", "film's_making": "The film is modelled by 7 cubic, periodic and stoichiometric cells of 177 atoms, with no surface and no hydrogen of their own. A learned potential cooled each from a melt, at 30 K/ps from 1,900 to 700 K, at no pressure. Most compositions were cooled more slowly, but those like this one then tend to crystallise. 1 more of this film's cells was dropped for beginning to crystallise. r²SCAN relaxed the cells to zero pressure, though a cube keeps a shear stress of about 1 GPa, and aged them: it put a vacancy (neutral, and +2) or a proton at each O, or a hydride beside each metal atom, relaxed, undid that and relaxed again, and kept any form that was over 0.04 eV lower with no O–O or metal–metal bond. A wider search can still find lower ones. A sputtered or ALD film isn't made so, and its structure may differ.", "known_errors": "Against PySCF's r²SCAN with all electrons in 11 small molecules, the gradients at In, Ga and Zn were on average 10 to 12% too small with the usual potentials, and 2 to 4% with semicore ones, which free the next s and p shells. With either they were about 4% too small at O, and 3% too large at H. In four cells of amorphous InGaZnO₄, semicore potentials raised In's by 10%, Ga's by 9% and Zn's by 4%. No value here is corrected for that. In five defects' cells with the usual potentials, a cutoff of 600 eV or four k-points moved an element's in r²SCAN by under 1% on average. No larger cell was tried, and no second code has repeated a film.", "lab_check": "Against seven measured couplings of Zn, Ga and O in crystalline oxides and hydroxides, r²SCAN's median miss was 20%, which misses our bar of 15%, LAK's 20% and HSE06's 18%. r²SCAN's were 20 to 26% too small at three Ga, 43% at the one Zn, and up to 17% too large at three O. With semicore potentials, which we tried afterwards, its median miss was 18%. We found none at In or H, or in a film.", "series": "Quadrupole couplings: added H atoms in amorphous In–Ga–Zn oxide (In:Ga:Zn = 10:1:1)", "cell": {"name": "cell 6, site 122", "atoms_with_no_defect": "In60 Ga6 Zn6 O105", "side_Å": 13.31, "film's_density_g/cm³": 6.57}, "charge": "−1", "hydrogen_is": "a hydroxyl", "atoms_within_4_Å_of_the_defect_or_described_below,_by_their_numbers_in_this_cell,_xyz_in_Å": "H 177: 0.00 0.00 0.00; O 106: -0.75 -0.60 -0.12; Zn 69: 0.20 -2.45 0.07; O 92: 2.26 -0.07 1.25; O 171: -0.35 0.69 2.51; In 15: -1.94 -0.44 1.72; O 123: 1.54 -1.88 -1.18; O 81: 0.66 2.63 -0.16; In 5: -1.57 -0.29 -2.24; In 3: 0.85 1.53 -2.25; O 100: -0.81 -2.51 1.86; O 102: -2.84 0.99 -1.25; In 36: -0.12 2.77 1.87; Ga 61: 2.99 -1.50 0.34; O 121: 2.84 1.43 -1.30; Ga 65: 1.18 -1.45 -2.97; In 30: 2.89 1.89 0.73; In 48: 1.71 0.33 3.27; O 157: -0.56 -2.05 -3.12; O 89: -3.39 -1.59 0.91; O 78: 2.11 -3.01 1.17", "about_this_form": ["In r²SCAN this form's highest filled level lies over the conduction edge or within 0.3 eV of it, so in a larger cell the band may take its electrons.", "Its H is bonded as at charge +1, and metals nearby trap the two further electrons. Except in Ga-rich films with no In, such forms nearly always lie over their site's form at +1 in HSE06, even with the Fermi level at the conduction edge."], "nuclei": [{"nucleus": "²H of atom 177", "is": "a hydroxyl's H", "neighbours_(and_how_many_O_each_metal_has)": "nearest O at 0.969 and 2.59 Å; its O has Zn at 2.09 Å (5 O), In at 2.20 Å (6 O), In at 2.29 Å (5 O)", "C_Q_MHz": {"r²SCAN": 0.291, "LAK": 0.292, "HSE06": 0.293}, "η": {"r²SCAN": 0.03, "LAK": 0.03, "HSE06": 0.03}}, {"nucleus": "¹⁷O of atom 106", "is": "a hydroxyl's O", "neighbours_(and_how_many_O_each_metal_has)": "Zn at 2.09 Å (5 O), In at 2.20 Å (6 O), In at 2.29 Å (5 O); H at 0.969 Å", "from_the_defect_Å": 0.97, "in_the_perfect_film": "Zn at 1.91 Å (4 O), In at 2.11 Å (6 O), In at 2.14 Å (6 O)", "moved_from_there_Å": 0.23, "in_the_perfect_film_in_r²SCAN": {"C_Q_MHz": -2.86, "η": 0.63}, "C_Q_MHz": {"r²SCAN": -6.54, "LAK": -6.93, "HSE06": -6.5}, "η": {"r²SCAN": 0.35, "LAK": 0.31, "HSE06": 0.38}}, {"nucleus": "¹¹⁵In of atom 3", "is": "a metal with a share of the trapped electrons", "neighbours": "O at 2.09, 2.21, 2.32 and 2.38 Å; nearest metal In at 3.03 Å", "from_the_defect_Å": 2.85, "in_the_perfect_film": "O at 2.03, 2.09, 2.10, 2.17 and 2.42 Å; nearest metal Ga at 3.12 Å", "moved_from_there_Å": 0.43, "s_electrons_gained_in_r²SCAN": 0.13, "in_the_perfect_film_in_r²SCAN": {"C_Q_MHz": -330, "η": 0.12}, "C_Q_MHz": {"r²SCAN": -387, "LAK": -403, "HSE06": -412}, "η": {"r²SCAN": 0.27, "LAK": 0.25, "HSE06": 0.26}}, {"nucleus": "¹¹⁵In of atom 5", "is": "a metal with a share of the trapped electrons", "neighbours": "O at 2.06, 2.21, 2.22, 2.24 and 2.29 Å; nearest metal In at 3.03 Å", "from_the_defect_Å": 2.75, "in_the_perfect_film": "O at 2.07, 2.11, 2.11, 2.18, 2.20 and 2.26 Å; nearest metal In at 3.03 Å", "moved_from_there_Å": 0.32, "s_electrons_gained_in_r²SCAN": 0.05, "in_the_perfect_film_in_r²SCAN": {"C_Q_MHz": -90, "η": 0.81}, "C_Q_MHz": {"r²SCAN": 178, "LAK": 185, "HSE06": 192}, "η": {"r²SCAN": 0.88, "LAK": 0.76, "HSE06": 0.83}}], "other_atoms_within_4_Å": {"columns": "the atom (and its neighbours), its distance from the defect in Å, C_Q in MHz in the perfect film in r²SCAN, the same here in r²SCAN, LAK and HSE06, and η here in r²SCAN", "rows": ["Zn 69 (5 O, was 4 O) 2.46 25.0 -24.0 -24.5 -24.8 0.59", "O 92 (In2Ga) 2.59 5.26 4.91 4.53 5.17 0.74", "O 171 (In4) 2.63 2.91 2.81 2.67 2.89 0.29", "In 15 (6 O) 2.63 322 -325 -325 -342 0.91", "O 123 (Ga3Zn, was Ga2Zn) 2.70 4.59 -3.70 -3.52 -3.85 0.54", "O 81 (In4) 2.72 3.38 -3.22 -3.10 -3.45 0.91", "O 100 (In3Zn) 3.22 -2.57 -2.50 -2.33 -2.69 0.92", "O 102 (In3) 3.26 -4.93 4.51 4.11 4.70 0.72", "In 36 (5 O) 3.35 264 269 264 286 0.41", "Ga 61 (5 O, was 4 O) 3.36 15.4 -12.1 -12.2 -12.5 0.59", "O 121 (In4) 3.43 1.90 2.03 1.94 2.08 0.52", "Ga 65 (4 O, was 5 O) 3.51 23.5 -16.7 -16.8 -17.3 0.32", "In 30 (6 O) 3.53 286 289 287 303 0.31", "In 48 (6 O) 3.70 -159 -140 -138 -149 0.23", "O 157 (In3Ga) 3.78 3.47 -3.43 -3.26 -3.55 0.64", "O 89 (In3Zn) 3.85 4.24 4.18 3.82 4.45 0.33", "O 78 (In2GaZn, was In3Ga) 3.86 3.38 3.66 3.45 3.87 0.89"]}, "run_times": ["r²SCAN ground state, with core levels and field gradients, in VASP, 2 runs (177 to 178 atoms): 493 to 793 s each on 16 vCPUs (AMD EPYC, Intel Xeon).", "LAK ground state, with core levels and field gradients, in VASP (178 atoms): 781 s on 16 vCPUs (Intel Xeon).", "HSE06 ground state, with core levels and field gradients, in VASP (178 atoms): 2,813 s on 16 vCPUs (AMD EPYC)."]}